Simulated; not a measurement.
{"formula": "C", "space_group": "Fd-3m", "property": "a dopant's or impurity's charge states, levels and formation energy", "of": {"defect": "Ga on C's site"}, "series": ["Guests on C's site in C (Fd-3m)", "Ga on C's site in different crystals"], "results": {"r²SCAN": {"method": {"name": "r²SCAN supercell at one k-point, searched from several starting structures in PBEsol, corrected for its size, and set against HSE06's band edges, with the energies of the states that are stable or nearly so from a larger supercell of 280 atoms", "program": "VASP 6.6.1 for the supercells and the alignment of the band edges, and our DFT code for the host's permittivities, gap in HSE06 and competing phases, with our own scripts for the search, the relaxations and the size correction", "known_error": "As it's run here, 23 levels of single acceptors were 0.20 eV from measured ones on average, or 48% of their mean depth, and mostly too deep. It gave no value for 1 more, which may be the harder ones. The tests of the method as it's run here weren't blind: the calculation, and our rules for which values count, were refined after results on those cases had been seen, though nothing was fitted to them. With earlier builds and no larger supercell, a blind test missed our pass mark on 15 acceptors, whose depths were 0.20 eV from measured ones on average (75% of the mean depth), and mostly too large. Formation energies were checked only for 8 interstitial 3d metals in Si, and were 0.43 eV (16%) from measured ones on average, and mostly too low.", "formation_energies": "They are VASP's, all lowered by 0.07 eV, which is our DFT code's difference from it on single points at a charge of −1, each with its own elements. That is because VASP's PAW files here are lighter."}, "values": {"host_band_gap_in_HSE06_eV": 5.3, "stable_charges": [0, -1], "further_charges_may_be_stable": true, "transition_levels": [{"charges": "0/-1", "above_valence_band_eV": 1.31, "below_conduction_band_eV": 3.98}], "formation_energy_with_fermi_level_at_valence_band_top_eV": {"0": 8.74, "-1": 10.05}, "formation_energy_with_fermi_level_in_mid_gap_eV": 7.4, "growth_for_these_energies": {"favours_the_defect": "most", "chemical_potentials_from_elements_at_0_K_eV": {"Ga": 0.0, "C": 0.12}, "in_equilibrium_with": ["elemental Ga"]}, "unpaired_electrons": {"0": 1, "-1": 0}, "capture_of_a_carrier": {"charge_before": 0, "captures": "electron", "zero_phonon_line_eV": 3.98, "relaxation_energy_eV": 0.12, "mean_phonon_energy_meV": 140, "huang_rhys_factor": 0.8, "classical_barrier_to_nonradiative_capture_eV": 32.06, "emission_peak_if_radiative_eV": 3.87, "emission_width_at_300_K_eV": 0.3}}, "bader_charges": {"method": "Bader's partition of r²SCAN's density in our DFT code, on VASP's structures and spins, in units of e. They are usually much smaller than formal charges.", "by_the_cell's_charge": {"+1": {"guest": 1.34, "atom_that_it_replaces": 0.0, "nearest_neighbours": [{"element": "C", "count": 4, "mean_charge": -0.34, "in_the_perfect_crystal": 0.0}]}, "0": {"guest": 1.34, "atom_that_it_replaces": 0.0, "nearest_neighbours": [{"element": "C", "count": 4, "mean_charge": -0.35, "in_the_perfect_crystal": 0.0}]}, "−1": {"guest": 1.33, "atom_that_it_replaces": 0.0, "nearest_neighbours": [{"element": "C", "count": 4, "mean_charge": -0.35, "in_the_perfect_crystal": 0.0}]}}}, "second_code": {"method": "Our DFT code repeated the stable states in r²SCAN as single points on VASP's structures and spins, with its own PAW files and its own energies of the elements. It then searched each for a lower electronic state, with the spin free and the atoms held. The structures, the band edges, any change in a larger supercell and any hydrogen-like estimate are taken from the first calculation, so those aren't checked.", "levels_above_valence_band": {"(0/−1)": {"VASP_eV": 1.31, "dft_eV": 1.31, "difference_as_percent_of_the_gap": 0.0}}, "formation_energy_from_the_elements_in_mid_gap": {"VASP_eV": 7.36, "dft_eV": 7.29, "difference_as_percent": -0.9}, "search_by_charge": {"+1": "It found no state more than 0.05 eV lower.", "0": "It found no state more than 0.05 eV lower.", "−1": "It found no state more than 0.05 eV lower."}}, "g0w0": {"method": "Our DFT code ran G₀W₀ from r²SCAN, without spin–orbit coupling, on the host's own cell, with a k-mesh of 6×6×6, and on the defect's closed shells, with the supercell's 128 sites and one k-point. A closed shell's quasiparticle gives the level with the atoms held, and our own code corrects that for the cell's size, taking its charge as a point. VASP's energy of the relaxation that follows is added where an electron leaves, and subtracted where one arrives. A level that takes several electrons at once is the mean of its steps. These levels weren't converged in the cell's size or checked against measurements, and a d or f level can depend strongly on the functional from which G₀W₀ starts.", "host's_gap_eV": 5.78, "levels": {"(0/−1)": {"r²SCAN's_level_as_percent_of_HSE06's_gap": 25, "G₀W₀'s_level_above_its_valence_band_eV": 1.25, "as_percent_of_its_gap": 22, "steps": [{"from_charge": -1, "to_charge": 0, "G₀W₀'s_level_with_the_atoms_held_eV": 1.36, "r²SCAN's_relaxation_energy_in_the_first_supercell_eV": 0.13, "change_in_a_larger_supercell_eV": -0.25}]}}}}, "HSE06": {"method": {"name": "HSE06 supercell at one k-point, with the atoms relaxed from where r²SCAN left them after a search in PBEsol, and corrected for its size, with r²SCAN's changes of energy in a larger supercell of 280 atoms", "program": "Our DFT code, after the semilocal runs in VASP 6.6.1, with our own scripts for the search, the relaxations and the size correction", "known_error": "As it's run here, 22 levels of single acceptors were 0.12 eV from measured ones on average, or 29% of their mean depth. It gave no value for 2 more, which may be the harder ones. The tests of the method as it's run here weren't blind: the calculation, and our rules for which values count, were refined after results on those cases had been seen, though nothing was fitted to them."}, "values": {"host_band_gap_eV": 5.3, "stable_charges": [1, 0, -1], "transition_levels": [{"charges": "+1/0", "above_valence_band_eV": 0.1, "below_conduction_band_eV": 5.2}, {"charges": "0/-1", "above_valence_band_eV": 1.02, "below_conduction_band_eV": 4.28}], "capture_of_a_carrier": {"charge_before": 0, "captures": "electron", "zero_phonon_line_eV": 4.28, "relaxation_energy_eV": 0.24, "mean_phonon_energy_meV": 137, "huang_rhys_factor": 1.7, "classical_barrier_to_nonradiative_capture_eV": 16.99, "emission_peak_if_radiative_eV": 4.04, "emission_width_at_300_K_eV": 0.43}}}, "DD-RSH-CAM": {"method": {"name": "DD-RSH-CAM supercell at one k-point, with the atoms relaxed from where r²SCAN left them after a search in PBEsol, and corrected for its size, with r²SCAN's changes of energy in a larger supercell of 280 atoms", "program": "Our DFT code, after the semilocal runs in VASP 6.6.1, with our own scripts for the search, the relaxations and the size correction", "known_error": "As it's run here, 20 levels of single acceptors were 0.53 eV from measured ones on average, or 122% of their mean depth, and mostly too deep. We count that as a miss. It gave no value for 4 more, which may be the harder ones. The tests of the method as it's run here weren't blind: the calculation, and our rules for which values count, were refined after results on those cases had been seen, though nothing was fitted to them."}, "values": {"host_band_gap_eV": 5.56, "stable_charges": [1, 0, -1], "transition_levels": [{"charges": "+1/0", "above_valence_band_eV": 0.29, "below_conduction_band_eV": 5.26}, {"charges": "0/-1", "above_valence_band_eV": 1.22, "below_conduction_band_eV": 4.34}], "capture_of_a_carrier": {"charge_before": 0, "captures": "electron", "zero_phonon_line_eV": 4.34, "relaxation_energy_eV": 0.21, "mean_phonon_energy_meV": 139, "huang_rhys_factor": 1.5, "classical_barrier_to_nonradiative_capture_eV": 20.57, "emission_peak_if_radiative_eV": 4.13, "emission_width_at_300_K_eV": 0.4}}}}, "agreement": "The functionals r²SCAN, HSE06 and DD-RSH-CAM agree that this defect can turn negative (an acceptor level), but not on whether it can also turn positive (a donor level): in r²SCAN it is stable at a charge of 0 and −1; in HSE06 and DD-RSH-CAM at +1, 0 and −1. A level counts here however deep it is, and needn't dope the crystal. In r²SCAN a state at a disputed charge isn't counted, so that difference may not be real. Further charges may be stable in r²SCAN. Of the levels that can be compared, (0/−1) differs most: r²SCAN, HSE06 and DD-RSH-CAM put it 25%, 19% and 22% of the way up their gaps, and differ by 6% of the gap. These results aren't independent: the hybrids start from r²SCAN's structures and spins, or from each other's, and try no other charge, and r²SCAN takes HSE06's band edges.", "formation_energy_from_the_elements_in_mid_gap": {"about": "The guest comes from its element at 0 K, and any atom that it replaces returns to its own, so no compound limits their chemical potentials. The Fermi level is in the middle of HSE06's gap, and each method has its own lowest charge there. The elements have r²SCAN's structures and magnetic orders in each method, but for weak moments and moves worth under 0.05 eV, and any change that r²SCAN found in a larger supercell is added in each. Unless it's noted otherwise, the r²SCAN and rev-vdW-DF2 values are VASP's, shifted by our DFT code's difference from it on single points in r²SCAN. The HSE06 value comes from the same code and supercells as its levels, with no dispersion forces. The rev-vdW-DF2 value comes from single points in VASP on r²SCAN's structures and spins, at each charge within 0.5 eV of the lowest in r²SCAN. HSE06's and rev-vdW-DF2's formation energies haven't been checked against measurements.", "r²SCAN": {"program": "VASP, shifted towards our DFT code", "charge": -1, "energy_eV": 7.29}, "HSE06": {"program": "our DFT code", "charge": -1, "energy_eV": 7.32, "by_charge_with_fermi_level_at_valence_band_top_eV": {"+1": 8.85, "0": 8.95, "−1": 9.96}}, "rev-vdW-DF2": {"program": "VASP, shifted towards our DFT code", "charge": -1, "energy_eV": 7.24}, "agreement": {"on_the_sign": "they agree", "spread_eV": 0.08, "spread_as_percent_of_the_mean_size": 1}}, "explaining_quantities": {"about": "These are for the first supercell, and the charges that came out stable, except those whose energy is only an estimate. Each functional relaxes from the last one's structure, and stops once it's predicted to gain under 8 meV more (16 in r²SCAN, after its first step), so distances may be a few hundredths of an Å off its own minimum, or still the last one's. One k-point can split bonds that should be equal, by as much as 6% for a soft centre in a narrow gap, and so a splitting of that size doesn't show a real distortion. A guest's move off its site may be false too. Orbitals are Kohn–Sham ones at the supercell's one k-point, which misses the band edges, and count from that functional's own valence-band top with no correction for the cell's charge, so they aren't transition levels. The nearest atoms needn't all be bonded.", "host_band_edges_on_r²SCAN's_structure_with_the_mean_potentials_aligned": {"r²SCAN": {"valence_band_top_eV": 0.0, "conduction_band_bottom_eV": 4.33}, "HSE06": {"valence_band_top_eV": -0.6, "conduction_band_bottom_eV": 4.7}}, "host_static_permittivity_in_r²SCAN_principal_values": [5.8, 5.8, 5.8], "r²SCAN": {"moments_and_shares": "within VASP's atomic spheres", "nearest_atoms_of_the_replaced_atom_Å": {"C": [1.54, 1.54, 1.54, 1.54]}, "by_charge": {"+1": {"is_settled": false, "nearest_atoms_Å": {"C": [1.77, 1.77, 1.82, 1.83]}, "guest_off_its_site_Å": 0.03, "largest_move_of_a_host_atom_Å": 0.26, "the_cell's_moment_μB": 0, "highest_filled_orbital": {"eV": -0.03, "percent_on_the_guest": 22}, "lowest_empty_orbital": {"eV": 0.39, "percent_on_the_guest": 13}}, "0": {"nearest_atoms_Å": {"C": [1.77, 1.77, 1.81, 1.81]}, "guest_off_its_site_Å": 0.03, "largest_move_of_a_host_atom_Å": 0.25, "the_cell's_moment_μB": 1, "moment_on_the_guest_μB": 0.14, "highest_filled_orbital": {"eV": 0.23, "percent_on_the_guest": 12}, "lowest_empty_orbital": {"eV": 0.68, "percent_on_the_guest": 19}}, "-1": {"nearest_atoms_Å": {"C": [1.78, 1.78, 1.78, 1.78]}, "guest_off_its_site_Å": 0.0, "largest_move_of_a_host_atom_Å": 0.24, "the_cell's_moment_μB": 0, "highest_filled_orbital": {"eV": 0.7, "percent_on_the_guest": 21}, "lowest_empty_orbital": {"eV": 5.06, "percent_on_the_guest": 1}}}}, "HSE06": {"moments_and_shares": "Hirshfeld's and Voronoi's, in our DFT code", "nearest_atoms_of_the_replaced_atom_Å": {"C": [1.54, 1.54, 1.54, 1.54]}, "by_charge": {"+1": {"nearest_atoms_Å": {"C": [1.77, 1.77, 1.84, 1.84]}, "guest_off_its_site_Å": 0.04, "largest_move_of_a_host_atom_Å": 0.28, "the_cell's_moment_μB": 0, "highest_filled_orbital": {"eV": -0.15, "percent_on_the_guest": 8}, "lowest_empty_orbital": {"eV": 0.87, "percent_on_the_guest": 9}}, "0": {"nearest_atoms_Å": {"C": [1.76, 1.76, 1.82, 1.82]}, "guest_off_its_site_Å": 0.04, "largest_move_of_a_host_atom_Å": 0.26, "the_cell's_moment_μB": 1, "moment_on_the_guest_μB": 0.11, "highest_filled_orbital": {"eV": 0.25, "percent_on_the_guest": 11}, "lowest_empty_orbital": {"eV": 1.31, "percent_on_the_guest": 10}}, "-1": {"no_atom_moved_in_this_functional": true, "nearest_atoms_Å": {"C": [1.78, 1.78, 1.78, 1.78]}, "guest_off_its_site_Å": 0.0, "largest_move_of_a_host_atom_Å": 0.24, "the_cell's_moment_μB": 0, "highest_filled_orbital": {"eV": 0.68, "percent_on_the_guest": 10}, "lowest_empty_orbital": {"eV": 6.07, "percent_on_the_guest": 0}}}}, "DD-RSH-CAM": {"moments_and_shares": "Hirshfeld's and Voronoi's, in our DFT code", "nearest_atoms_of_the_replaced_atom_Å": {"C": [1.54, 1.54, 1.54, 1.54]}, "by_charge": {"+1": {"nearest_atoms_Å": {"C": [1.77, 1.77, 1.84, 1.85]}, "guest_off_its_site_Å": 0.04, "largest_move_of_a_host_atom_Å": 0.28, "the_cell's_moment_μB": 0, "highest_filled_orbital": {"eV": -0.16, "percent_on_the_guest": 7}, "lowest_empty_orbital": {"eV": 1.28, "percent_on_the_guest": 9}}, "0": {"nearest_atoms_Å": {"C": [1.77, 1.77, 1.82, 1.82]}, "guest_off_its_site_Å": 0.03, "largest_move_of_a_host_atom_Å": 0.26, "the_cell's_moment_μB": 1, "moment_on_the_guest_μB": 0.11, "highest_filled_orbital": {"eV": 0.25, "percent_on_the_guest": 11}, "lowest_empty_orbital": {"eV": 1.67, "percent_on_the_guest": 10}}, "-1": {"nearest_atoms_Å": {"C": [1.78, 1.78, 1.78, 1.78]}, "guest_off_its_site_Å": 0.0, "largest_move_of_a_host_atom_Å": 0.24, "the_cell's_moment_μB": 0, "highest_filled_orbital": {"eV": 0.67, "percent_on_the_guest": 10}, "lowest_empty_orbital": {"eV": 6.36, "percent_on_the_guest": 0}}}}}, "structure": {"host": {"relaxed_in": "r²SCAN", "relaxed_by": "our DFT code", "origin_choice": 2, "cell": {"a": 3.56}, "sites": [["C", "8a", 0.125, 0.125, 0.125]], "starting_structure": "a measured one from the Crystallography Open Database"}, "defect_in_r²SCAN": {"supercell_vectors_Å": [[7.119, -7.119, 0.0], [7.119, 0.0, 7.119], [0.0, -7.119, 7.119]], "the_16_nearest_atoms_from_the_guest_by_charge_Å": {"+1, not settled": [["C", 0.99, 1.03, -1.04], ["C", 0.99, -1.04, 1.03], ["C", -1.11, 1.02, 1.02], ["C", -1.1, -1.03, -1.03], ["C", -0.03, 1.78, 1.78], ["C", -0.03, -1.78, -1.78], ["C", 1.79, 1.81, -0.02], ["C", 1.79, -0.03, 1.81], ["C", 1.79, -1.82, 0.02], ["C", 1.79, 0.02, -1.82], ["C", -0.01, -1.82, 1.82], ["C", -0.01, 1.82, -1.82], ["C", -1.84, -1.8, -0.01], ["C", -1.84, 1.8, 0.01], ["C", -1.84, 0.01, 1.81], ["C", -1.84, -0.01, -1.81]], "0": [["C", 1.0, 1.03, -1.03], ["C", 1.0, -1.03, 1.03], ["C", -1.08, -1.02, -1.02], ["C", -1.08, 1.02, 1.03], ["C", -0.03, -1.79, -1.8], ["C", -0.03, 1.8, 1.8], ["C", 1.79, -1.81, 0.03], ["C", 1.79, 1.81, -0.02], ["C", 1.79, 0.03, -1.81], ["C", 1.79, -0.02, 1.82], ["C", 0.0, -1.81, 1.82], ["C", 0.0, 1.82, -1.82], ["C", -1.84, -1.81, -0.01], ["C", -1.84, 1.81, 0.01], ["C", -1.84, -0.01, -1.81], ["C", -1.84, 0.01, 1.81]], "-1": [["C", -1.03, 1.03, 1.03], ["C", -1.02, -1.03, -1.03], ["C", 1.03, 1.03, -1.03], ["C", 1.03, -1.03, 1.03], ["C", 0.02, -1.81, 1.81], ["C", 0.02, 1.81, -1.81], ["C", 1.81, 0.02, -1.81], ["C", 1.81, -0.02, 1.81], ["C", 1.81, -1.81, 0.02], ["C", 1.81, 1.81, -0.02], ["C", -1.81, -0.02, -1.81], ["C", -1.81, -1.81, -0.02], ["C", -1.81, 0.02, 1.81], ["C", -1.81, 1.81, 0.02], ["C", -0.03, 1.81, 1.81], ["C", -0.03, -1.81, -1.81]]}}}, "notes": {"on all the methods": ["Charges from +3 to −1 were calculated, in a supercell of 128 atoms whose images lie 10.1 Å apart. There, at one mean-value k-point, away from Γ, VASP relaxed 28 defect structures with PBEsol, and then, with r²SCAN, the best at each charge that the defect held. A relaxation stops, often at its first step in the second functional, once it is predicted to gain under 4 meV more in the first or 8 meV in the second (16 after its first step), and that gain is counted. One that runs out of steps may have up to 50 meV left. The size correction (after Kumagai and Oba) uses a static permittivity of 5.8. Of the structures in PBEsol, 12 began from random distortions, at charges of +1, 0 and −1. Where PBEsol left other forms near the best there, the lowest few were relaxed in r²SCAN too. That stage found no clearly lower state that is counted.", "Only the nearest neighbours are listed, so longer bonds may be left out.", "Every value leaves out spin–orbit coupling, which in r²SCAN hardly changes the host's gap.", "The host was relaxed with its symmetry kept. On a coarser k-mesh that both codes took, VASP's gap with the supercell's PAW files differs from our DFT code's in HSE06 by −0.018 eV (−0.3%), and in DD-RSH-CAM by −0.009 eV (−0.2%).", "DD-RSH-CAM's share of exact exchange comes from the electronic permittivity in r²SCAN, and wasn't made self-consistent. Fitted to the screening in the random-phase approximation on r²SCAN's bands, its inverse range is 1.68 Å⁻¹.", "The search can still miss a lower structure. In 91 settled defects of a random sample, twelve further random starting structures at each charge that they held lowered the least energy at some Fermi level by over 0.1 eV in 11, in r²SCAN's first supercell. The median of those falls was 0.4 eV (17% of the gap), and the largest 1.9 eV. Counting unstable charges too, 27 of 424 states fell by over 0.1 eV. This record's values include no such further random structures.", "To scale any error here, 0.1 eV is 1.9% of this crystal's gap in HSE06. The tests and other runs of ours that the methods' notes cite mostly used earlier builds of the programs."], "on r²SCAN": ["Aligned by the mean electrostatic potential, HSE06's valence-band top lies 0.60 eV below r²SCAN's, and its conduction-band bottom 0.38 eV above r²SCAN's, whose gap is 4.33 eV with the supercell's settings. Unless it is said below, a deep level stays put while those edges move, so its depth changes by that edge's shift.", "With r²SCAN, VASP also relaxed the states that are stable or nearly so in a larger supercell, of 280 atoms whose images lie 12.8 Å apart, and corrected them likewise. That changed their energies by +0.07 eV at +1, −0.03 eV at 0 and −0.28 eV at −1. The results include those changes, while the structures are the first cell's. Any other charge takes the change of the nearest one that was repeated. Counting from the valence-band top, the first cell alone gave (+1/0) at 0.62 eV; (0/−1) at 1.57 eV. Not all of that is settled. A still larger cell might move (0/−1) and the formation energy by up to as much again, either way.", "It isn't clear whether one of its orbitals shifts with a band edge from r²SCAN to HSE06, which leaves its donor level (between 4.77 and 5.30 eV below the conduction-band bottom) unsettled.", "At a charge of −1, it has 4 C at 1.78 Å, where C had 4 C at 1.54 Å. At a charge of 0, with one unpaired electron and 51% of the atoms' spin on two C and one Ga, it has 4 C at 1.77 to 1.81 Å, where C had 4 C at 1.54 Å. At a charge of +1, it has 4 C at 1.77 to 1.83 Å, where C had 4 C at 1.54 Å.", "At a charge of 0 the defect can capture an electron from the conduction-band bottom, which frees 3.98 eV. The atoms then move, by 0.3 amu^½ Å in mass-weighted distance, and give 0.12 eV to phonons, so the emission peaks at 3.87 eV. That relaxation includes its change of −0.05 eV from the first supercell to the larger one in r²SCAN, since that cell changed the two charges' energies unequally. By the forces that set off that motion, the phonons' mean energy is 140 meV, and so the Huang–Rhys factor is 0.8. That makes the band 0.30 eV wide at half its height in the cold, and 0.30 eV at 300 K. The two states' parabolas cross 32.1 eV up, which is the classical barrier to capture without light. Any error in HSE06's gap passes into these energies. Stiff modes rule the phonons' mean energy, so the Huang–Rhys factor is a lower bound. In our tests of an earlier version of this method in GaN, emission peaks were 0.15 to 0.9 eV too low, or 4 to 26% of its gap.", "The energy at a charge of +1 turns on whether one of its orbitals shifts with a band edge from r²SCAN to HSE06, so neither that nor its levels are settled. Whether a charge more positive than 0 is stable isn't known, since that turns on an energy that this method can't give.", "These numbers aren't settled, and are only for information. With the Fermi level at the valence-band top, the formation energy came out at 10.92 eV at a charge of +3, 9.71 eV at +2 and 8.21 eV at +1. Counted from the valence-band top, the runs put the level (+1/0) at 0.53 eV.", "The supercell's shape and volume were held, and the strain around this Ga reaches its images, so the formation energies may be too high or too low.", "HSE06 often makes so wide a gap too narrow, by a few tenths of an eV or, in the widest, by over 2 eV, so levels may lie further from one edge or both than is given, and one just inside the true gap may be missed. The edges' error also passes into the formation energies of charged states, and of those with a shallow or localised carrier.", "The chemical potentials rest on energies at 0 K in r²SCAN, by our DFT code, of the elements, the host and any competing phases, each relaxed within its symmetry and searched for lower magnetic states in small cells. Those phases were picked from lists of known and predicted crystals by earlier calculations and learned potentials' estimates, so one may have been missed. Unmeasured cells that seem to be only the host with a little of the guest weren't counted.", "Carbon's chemical potential is diamond's own, counted from graphite."], "on HSE06": ["Our DFT code then relaxed the perfect cell and six of the defect's structures in HSE06, on the same lattice. The perfect cell's atoms hardly moved. The valence-band top is the perfect cell's highest level, moved by HSE06's step from its k-point to the true top, and the gap of 5.3 eV is HSE06's by our DFT code.", "At each structure's end our DFT code searched for a lower electronic state, with the net spin free. The atoms were held in that search, so it can miss a state that is lower only once they have moved. At a charge of +2 that search, which begins afresh, ended 0.06 eV higher, so it says little of the state that counts. At a charge of +1 the state that counts is that search's, with opposed moments and no net spin, and lies 0.03 eV below the state with no net spin from which the search began, which is part of its gain on relaxing.", "With r²SCAN, VASP also relaxed the states that are stable or nearly so in a larger supercell, of 280 atoms whose images lie 12.8 Å apart, and corrected them likewise. That changed their energies by +0.07 eV at +1, −0.03 eV at 0 and −0.28 eV at −1. HSE06 wasn't run in that cell, and its energies at those charges are given the same changes. A still larger cell might move a level by up to as much again, either way. Any other charge takes the change of the nearest one that was repeated.", "As the Fermi level rises through the gap, the defect's charge goes from +1 to 0, then −1. (+1/0) lies 0.10 eV above the valence-band top and 5.20 eV below the conduction-band bottom. (0/−1) lies 1.02 eV above the valence-band top and 4.28 eV below the conduction-band bottom.", "Counting from the valence-band top, the study from r²SCAN's energies, in the same gap, has (+1/0) at 0.53 eV; (0/−1) at 1.31 eV. Not all of that study's levels are settled.", "At a charge of −1, it has 4 C at 1.78 Å, where C had 4 C at 1.54 Å. At a charge of 0, with one unpaired electron and 46% of the atoms' spin on two C and one Ga, it has 4 C at 1.76 to 1.82 Å, where C had 4 C at 1.54 Å. At a charge of +1, it has 4 C at 1.77 to 1.84 Å, where C had 4 C at 1.54 Å.", "The defect's own relaxation in HSE06 gained 0.04 eV at +3, 0.02 eV at +2, 0.05 eV at +1, 0.00 eV at 0 and 0.00 eV at −1.", "At a charge of 0 the defect can capture an electron from the conduction-band bottom, which frees 4.28 eV. The atoms then move, by 0.5 amu^½ Å in mass-weighted distance, and give 0.24 eV to phonons, so the emission peaks at 4.04 eV. By the forces that set off that motion, the phonons' mean energy is 137 meV, and so the Huang–Rhys factor is 1.7. That makes the band 0.43 eV wide at half its height in the cold, and 0.43 eV at 300 K. The two states' parabolas cross 17.0 eV up, which is the classical barrier to capture without light. Any error in HSE06's gap passes into these energies. Stiff modes rule the phonons' mean energy, so the Huang–Rhys factor is a lower bound. This hybrid's light, as it's calculated here, wasn't checked against measurement.", "The level (+1/0) lies so near the valence-band top that the charge +1 may not be stable. HSE06 often makes so wide a gap too narrow, by a few tenths of an eV or, in the widest, by over 2 eV, so levels may lie further from one edge or both than is given, and one just inside the true gap may be missed."], "on DD-RSH-CAM": ["Our DFT code then relaxed the perfect cell and six of the defect's structures in DD-RSH-CAM, on the same lattice. The perfect cell's atoms hardly moved. The valence-band top is the perfect cell's highest level, moved by DD-RSH-CAM's step from its k-point to the true top, and the gap of 5.6 eV is DD-RSH-CAM's by our DFT code. DD-RSH-CAM's share of exact exchange falls from 100% at short range to 17% at long range, which is the inverse of the crystal's electronic permittivity, and is half way between at 0.3 Å.", "At each structure's end our DFT code searched for a lower electronic state, with the net spin free. The atoms were held in that search, so it can miss a state that is lower only once they have moved. At a charge of +2 that search, which begins afresh, ended 0.09 eV higher, so it says little of the state that counts. At a charge of +1 the state that counts is that search's, with opposed moments and no net spin, and lies 0.04 eV below the state with no net spin from which the search began, which is part of its gain on relaxing.", "With r²SCAN, VASP also relaxed the states that are stable or nearly so in a larger supercell, of 280 atoms whose images lie 12.8 Å apart, and corrected them likewise. That changed their energies by +0.07 eV at +1, −0.03 eV at 0 and −0.28 eV at −1. DD-RSH-CAM wasn't run in that cell, and its energies at those charges are given the same changes. A still larger cell might move a level by up to as much again, either way. Any other charge takes the change of the nearest one that was repeated.", "As the Fermi level rises through the gap, the defect's charge goes from +1 to 0, then −1. (+1/0) lies 0.29 eV above the valence-band top and 5.26 eV below the conduction-band bottom. (0/−1) lies 1.22 eV above the valence-band top and 4.34 eV below the conduction-band bottom.", "Counting from the valence-band top, the study from r²SCAN's energies, in HSE06's gap of 5.3 eV, has (+1/0) at 0.53 eV; (0/−1) at 1.31 eV. That puts (+1/0) 4.77 eV and (0/−1) 3.98 eV below HSE06's conduction-band bottom. Not all of that study's levels are settled.", "At a charge of −1, it has 4 C at 1.78 Å, where C had 4 C at 1.54 Å. At a charge of 0, with one unpaired electron and 47% of the atoms' spin on two C and one Ga, it has 4 C at 1.77 to 1.82 Å, where C had 4 C at 1.54 Å. At a charge of +1, it has 4 C at 1.77 to 1.85 Å, where C had 4 C at 1.54 Å.", "The defect's own relaxation in DD-RSH-CAM gained 0.06 eV at +3, 0.04 eV at +2, 0.06 eV at +1, 0.01 eV at 0 and 0.00 eV at −1.", "At a charge of 0 the defect can capture an electron from the conduction-band bottom, which frees 4.34 eV. The atoms then move, by 0.4 amu^½ Å in mass-weighted distance, and give 0.21 eV to phonons, so the emission peaks at 4.13 eV. By the forces that set off that motion, the phonons' mean energy is 139 meV, and so the Huang–Rhys factor is 1.5. That makes the band 0.40 eV wide at half its height in the cold, and 0.40 eV at 300 K. The two states' parabolas cross 20.6 eV up, which is the classical barrier to capture without light. Any error in DD-RSH-CAM's gap passes into these energies. Stiff modes rule the phonons' mean energy, so the Huang–Rhys factor is a lower bound. This hybrid's light, as it's calculated here, wasn't checked against measurement."]}, "run_times": ["HSE06 single point, with a search for lower states, in our DFT code (128 atoms): 14 s on one H200.", "HSE06 relaxation, with a search for lower states, in our DFT code, 7 runs (128 atoms): 9 to 30 s each on one H200.", "HSE06 band edges of the host in our DFT code (2 atoms): 4 s on 16 vCPUs (AMD EPYC).", "DD-RSH-CAM single point, with a search for lower states, in our DFT code (128 atoms): 24 s on one H200.", "DD-RSH-CAM relaxation, with a search for lower states, in our DFT code, 7 runs (128 atoms): 16 to 40 s each on one H200.", "DD-RSH-CAM band edges of the host in our DFT code (2 atoms): 6 s on 16 vCPUs (AMD EPYC).", "HSE06 single point, with a search for lower states, in our DFT code (128 atoms): 61 s on 8 vCPUs (AMD EPYC).", "DD-RSH-CAM single point, with a search for lower states, in our DFT code (128 atoms): 127 s on 8 vCPUs (AMD EPYC).", "HSE06 single point of a reference in our DFT code, 2 runs (4 atoms): 16 to 28 s each on 8 vCPUs (AMD EPYC).", "r²SCAN single point, with a search for lower states, in our DFT code, 4 runs (128 atoms): 57 to 99 s each on 8 vCPUs (AMD EPYC, Intel Xeon).", "r²SCAN single point of a reference in our DFT code, 2 runs (4 atoms): 4 s each on 8 vCPUs (AMD EPYC).", "G₀W₀ of the host in our DFT code (2 atoms): 8 s on 16 vCPUs (AMD EPYC).", "G₀W₀ of a doped supercell in our DFT code (128 atoms): 88 s on 16 vCPUs (AMD EPYC)."]}